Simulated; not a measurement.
{"formula": "Sc4Zn3Al", "space_group": "R-3m", "property": "magnetic ground state among collinear orders", "method": {"name": "r²SCAN", "program": "dft", "known_error": "On metals with no moment on V to Ni or in an f shell in our tests, it told rightly whether a magnet has a net moment or is an antiferromagnet in 4 of 7, gave moments to 7 of 18 that have no magnetic order, and made weak magnets' moments several times too large. Its competing phases and elements may have used any of our builds. Put on one zero, their energies agreed within 0.13 meV per atom in nine of ten, but about one magnetic run in fifty ended in another state."}, "structure": {"cell": {"a": 4.729, "c": 23.178}, "sites": [["Sc", "6c", 0, 0, 0.1227], ["Sc", "6c", 0, 0, 0.3728], ["Zn", "3a", 0, 0, 0], ["Zn", "6c", 0, 0, 0.2478], ["Al", "3b", 0, 0, 0.5]], "relaxed_in": "r²SCAN", "starting_structure": "a calculated one from the Alexandria database"}, "values": {"magnetic_order": "none", "kind_of_order_is_decided_in_this_method": true, "net_moment_μB_per_formula_unit": 0.0}, "ground_state": {"method": "r²SCAN", "program": "dft", "energy_above_hull_meV_per_atom": 0}, "notes_on_the_results": {"notes": ["No lower state came from starting with parallel or opposed spins."]}}